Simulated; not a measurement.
{"formula": "Mg5Au3", "space_group": "I4/mcm", "property": "optical response and colour of a metal", "method": {"name": "r²SCAN", "program": "dft", "known_error": "In our tests on 21 metals, its reflectance near 633 nm missed the measured one by 4 percentage points in the median, but by 19 to 28 in copper, TiN and AuAl₂, and in an earlier test by 38 in VN."}, "notes": ["The spectrum is that of independent particles, without local fields or spin–orbit coupling. The free electrons' damping isn't calculated, but taken as 0.1 eV. The transitions between bands are smeared by 0.1 eV, and their lifetimes, which would smooth peaks and dips, are left out.", "A reflectance is a flat surface's at normal incidence, and the colour is that of its mirror reflection in daylight. They and ε are means over polarisations. The film is free-standing and has that mean ε, and the sunlight is AM1.5G. The sphere is far smaller than the wavelength, and a value for a range is a mean over photon energy.", "r²SCAN puts the filled d bands of Au too high, so any transitions from them begin too low, in a true metal by some tenths of an eV.", "The lowest plasmon is taken as the first energy at which ε₁ rises through zero with an ε₂ under 2, or under 5 if that zero is sharp. The strongest peak of energy loss can lie far higher. Over 8 eV ε₁ often grazes zero, so the plasmon can be many eV wide, and another zero could have counted. Its energy hasn't been tested against measurement."], "caution": "The crystal's structure or ground state is in some doubt; see the notes after the results.", "values": {"unscreened_plasma_energy_of_free_electrons_eV": 4.87, "least_unscreened_plasma_energy_over_polarisations_eV": 4.75, "polarisation_of_plasmon_and_onset": "none, as they are those of the mean ε", "lowest_plasmon_eV": 9.8, "interband_onset_eV": null, "reflectance_percent": {"450 nm": 77, "550 nm": 76, "633 nm": 79, "650 nm": 79}, "permittivity_at_633_nm": {"ε1": -24, "ε2": 19}, "interband_ε2": {"0.5 eV": 116, "0.75 eV": 88, "1 eV": 59, "1.25 eV": 54, "1.5 eV": 38, "2 eV": 17, "3 eV": 6.7, "5 eV": 2.7}, "plasmonic_quality_−ε1/ε2_at_633_nm": 1.2, "colour_CIELAB": {"L*": 90, "a*": 2, "b*": 0, "C*": 2}, "sunlight_absorbed_by_an_opaque_piece_percent": 22, "daylight_through_a_10_nm_film_percent": 21, "width_of_hyperbolic_range_eV": 0.0, "absorption_of_a_small_sphere_in_water_um2_per_um3": {"400 to 700 nm": 11, "700 to 1350 nm": 2.5}, "mean_interband_ε2_from_800_to_2500_nm": 67}, "structure": {"cell": {"a": 10.586, "c": 5.344}, "sites": [["Mg", "4b", 0, 0.5, 0.25], ["Mg", "16k", 0.0806, 0.2204, 0], ["Au", "4a", 0, 0, 0.25], ["Au", "8h", 0.1615, 0.6615, 0]], "relaxed_in": "r²SCAN", "starting_structure": "a calculated one from the Alexandria database"}, "ground_state": {"method": "r²SCAN", "program": "dft", "energy_above_hull_meV_per_atom": 0, "magnetic_order": "none"}, "notes_on_the_results": {"notes": ["The free electrons' plasma energy is 4.87 eV (4.9 across c and 4.7 along c). With the transitions between bands, the lowest plasmon lies at 9.80 eV, where the mean ε₁ rises through zero and ε₂, with the free electrons' part, is 1.2.", "The mean ε₂ of the transitions between bands is already over 1 at 0.3 eV, the lowest energy that is looked at, so no onset is given. A clear window, in which it stays under 1 just above the plasmon, is looked for only where the plasmon lies under 5 eV.", "At 633 nm, depending on the polarisation, it reflects 80% across c and 76% along c, a contrast of 5 points by the unrounded values.", "Between 0.5 and 5 eV, a small sphere of it in water absorbs with its most prominent peak at 4.59 eV, where its cross-section for each volume is 188 μm² per μm³ and ε is −3.9 + 2.5i for the polarisation that absorbs most. The sphere's plasmon needs ε₁ near −3.5 and a small ε₂.", "The remaining notes are on the crystal's structure and ground state.", "Learned potentials relaxed some other structures of this formula and put them higher, and DFT didn't calculate them, so one may still be lower."]}, "run_times": {"this_property": ["r²SCAN single point with independent-particle optics (16 atoms, 192 k-points, 196 bands, k·p interpolation between the k-points): 1.9 min on 4 vCPUs (AMD EPYC)."]}}